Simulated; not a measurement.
{"step": "C2H5* → CH3* + CH2*", "face": "Ir(211)", "about": "Part of a network of reactions for the thermal atomic layer deposition of Ir on itself. The slab was cut from the crystal at rev-vdW-DF2's lattice (a = 3.859 Å), and is 8.5 Å thick, with its lowest 50% of atoms held. It has (111) terraces three atoms wide, between (100) steps. In rev-vdW-DF2's tests of this slab with Cl, CO and an adatom, a finer k-mesh than the energies' moved an energy of adsorption by up to 0.008 eV (0.4%), a wider cell (where the site was the same) by 0.009 eV (0.5%), and more held layers by 0.02 eV (1.2%), where the percentages are of those energies' mean size.", "method": "Plane-wave PAW DFT in our DFT code. rev-vdW-DF2 made the structures and vibrations, from starts that learned potentials proposed, and r²SCAN+rVV10, optB88-vdW and RPBE are single points on those structures. optB88-vdW is close kin to rev-vdW-DF2, so their agreement shows little, and RPBE has no dispersion, so it binds large fragments too weakly. A star marks what is adsorbed. Each fragment is alone in its cell on a clean face, where a film that grows is crowded and rough. Energies are electronic, with no zero-point energy unless they say so. The slab is Ir72, with its lowest 36 atoms held, in a cell of 1.09 nm² by 25 Å, with a dipole correction. Its k-mesh is 2×2 shifted for structures and 3×3 shifted for energies, which are extrapolated from a Gaussian smearing of 0.2 eV. Each energy had a search for lower electronic states. rev-vdW-DF2's also tested for a magnet, and the other methods have spin only where it found one. Wavenumbers are with the slab held still, so by the reduced mass the stretch of a bond to one of its atoms is too low, by up to about half where that atom is much the lighter. Reactants and products are each at their lowest found, and apart, from runs that aren't among those timed here. Atoms count as bonded within 1.22 times the sum of their covalent radii plus 0.1 Å, and hollows of different stacking aren't told apart.", "search": "The learned potential PET-MAD began 18 scans and 40 guesses with the bonds half made, and refined the lowest, which it also tried at 24 other places. Another learned potential climbed from 32 copies of the lowest tops. DFT tried 2 of the lowest paths, and a lower one may exist. Moves between sites and conformers are taken to be faster than the step. One calculator jumped between all these structures, which is the likely cause of any warning on its trajectory's energy.", "known_errors": ["Against 15 barriers of small molecules on Ru, Rh, Ir and NiAl, derived from measurements (three are those of functionals that match molecular beams, one of them RPBE), the mean absolute error was 0.41 eV (46% of the mean size) in rev-vdW-DF2, 0.50 (55%) in r²SCAN+rVV10, 0.35 (39%) in optB88-vdW and 0.16 (18%) in RPBE. On average rev-vdW-DF2 put the 7 from the gas 0.56 eV (77%) too low, the 5 splittings on the surface 0.29 eV (31%) too low and the 3 recombinations 0.28 eV (22%) too high. In rev-vdW-DF2, 29 differences between them of over 0.2 eV (0.87 on average) were 58% off, and 86% had the right sign. So rev-vdW-DF2 missed our pass mark (0.2 eV and 25%, with differences under 50% off and 85% right in sign). RPBE met it. Trends between faces are barely tested. No measured case had a halogen, a precursor or a large ligand, or was on Mo or a silicide.", "A random 162 steps were searched again on PET-MAD alone, about three times as hard and from another seed. In rev-vdW-DF2 its top was over 0.1 eV lower (about 14% of a typical barrier) in 24, and that much higher in 11. Only 10 of the lower ones were converged saddles that lead to the products, and those were at most 0.5 eV lower.", "As a test of the program alone, VASP made r²SCAN+rVV10 single points on the same structures for 1099 steps of smaller fragments without spin. Its barriers differed from our DFT code's by a mean 0.004 eV (0.6% of their mean size), and by at most 0.03."], "outcome": "The top is a saddle that was converged on DFT's forces, with a negative curvature along its mode. DFT relaxations from its two sides gave the structures before and after it. Those could stop at 0.05 eV/Å, so either may be a shelf and no true minimum.", "top_above_the_reactants_eV": {"rev-vdW-DF2": 1.01, "r²SCAN+rVV10": 1.03, "optB88-vdW": 1.04, "RPBE": 1.08, "range": "0.07 eV, 7% of their mean size (0.03 eV without RPBE)"}, "reaction_energy_eV": {"rev-vdW-DF2": -0.46, "r²SCAN+rVV10": -0.55, "optB88-vdW": -0.42, "RPBE": -0.41, "range": "0.14 eV, 30% of their mean size (0.13 eV without RPBE)", "signs": "agree"}, "rates": {"about": "By transition-state theory, at kT/h over the highest in free energy of the top and the two sides, with no tunnelling, diffusion or count of equivalent paths. Where two fragments meet, a constant is per site, and is to be multiplied by both coverages. The adsorbate's atoms vibrate harmonically on a rigid slab, with imaginary modes and those under 50 cm⁻¹ raised to that, which understates the entropy of what is loosely bound.", "°C": [200, 300, 400], "forward": {"rev-vdW-DF2_zero_point_change_to_the_top_eV": -0.06, "rev-vdW-DF2_prefactor_over_the_top_at_300_°C_per_s": "8.6e+12", "log10_rate_constant_per_s": {"rev-vdW-DF2": [2.8, 4.6, 5.9], "r²SCAN+rVV10": [2.5, 4.4, 5.7], "optB88-vdW": [2.4, 4.3, 5.7], "RPBE": [2.1, 4.0, 5.4], "range": [0.7, 0.6, 0.5], "range_without_RPBE": [0.4, 0.3, 0.2]}}, "backward": {"rev-vdW-DF2_zero_point_change_to_the_top_eV": 0.04, "rev-vdW-DF2_prefactor_over_the_top_at_300_°C_per_s": "1.1e+13", "log10_rate_constant_per_s": {"rev-vdW-DF2": [-3.0, -0.2, 1.8], "r²SCAN+rVV10": [-4.2, -1.2, 1.0], "optB88-vdW": [-3.0, -0.2, 1.8], "RPBE": [-3.2, -0.4, 1.7], "range": [1.2, 1.0, 0.8], "range_without_RPBE": [1.2, 1.0, 0.8]}}}, "in_rev-vdW-DF2": {"apart": {"C2H5*": "C to 2 Ir; H to 1 Ir", "CH2*": "C to 2 Ir", "CH3*": "C to 2 Ir; H to 1 Ir"}, "along_the_path": {"before": {"eV_against_the_top_on_the_structures_mesh": -0.71, "parting_C1–C4_Å": 1.5, "bonded": "C to 2 Ir; H to 1 Ir (×2); C to 1 Ir"}, "top": {"eV_against_the_top_on_the_structures_mesh": 0.0, "parting_C1–C4_Å": 1.92, "bonded": "C to 2 Ir; C to 1 Ir"}, "after": {"eV_against_the_top_on_the_structures_mesh": -1.28, "parting_C1–C4_Å": 2.87, "bonded": "C to 2 Ir (×2); H to 1 Ir"}}, "at_the_top": {"bonds_to_the_slab_Å": {"C1–Ir(s)": [2.13, 2.15], "C4–Ir(s)": [2.22]}, "own_bonds_Å": {"C1–H2": 1.1, "C1–H3": 1.1, "C1–C4": 1.92, "C4–H5": 1.09, "C4–H6": 1.09, "C4–H7": 1.14}, "bader_charge_e": -0.13, "bader_charges_e": {"C1": -0.25, "H2": 0.06, "H3": 0.06, "C4": -0.17, "H5": 0.05, "H6": 0.07, "H7": 0.05}, "work_function_eV": {"clean": 5.53, "with_it": 4.84}, "d_band_centre_of_the_bonded_atoms_when_clean_eV": -1.9, "largest_move_of_a_slab_atom_Å": 0.12, "wavenumbers_cm-1": "559i 66 120 184 216 334 475 680 705 824 979 1032 1185 1317 1320 1378 2487 2947 3001 3042 3092", "structure_Å": "C1 0.00 0.00 1.62; H2 0.55 0.93 1.83; H3 -0.70 -0.27 2.42; C4 1.27 -1.28 2.26; H5 0.69 -2.03 2.81; H6 1.69 -0.51 2.92; H7 2.21 -1.77 1.83; Ir(s) -1.37 0.37 0.03; Ir(s) 0.79 -1.29 0.09"}}, "run_times": ["a search for a fragment's poses with the learned potential PET-MAD (79 atoms): 179 s on 16 vCPUs (AMD EPYC).", "a search for a step's saddles with the learned potential PET-MAD (79 atoms): 1,178 s on 16 vCPUs (AMD EPYC).", "rev-vdW-DF2 search for a saddle and its ends in our DFT code, with the learned potential PET-MAD choosing the steps (79 atoms): 667 s on 16 vCPUs (AMD EPYC).", "rev-vdW-DF2 relaxation of a slab in our DFT code (72 atoms): 37 s on 16 vCPUs (AMD EPYC).", "rev-vdW-DF2 single point on a slab in our DFT code, with a search for lower electronic states, 3 runs (72 to 79 atoms): 23 to 912 s each on 16 vCPUs (AMD EPYC, Intel Xeon).", "r²SCAN+rVV10 single point on a slab in our DFT code, with a search for lower electronic states, 2 runs (72 to 79 atoms): 120 to 215 s each on 16 vCPUs (AMD EPYC).", "optB88-vdW single point on a slab in our DFT code, with a search for lower electronic states, 2 runs (72 to 79 atoms): 48 to 64 s each on 16 vCPUs (AMD EPYC).", "RPBE single point on a slab in our DFT code, with a search for lower electronic states, 2 runs (72 to 79 atoms): 37 to 44 s each on 16 vCPUs (AMD EPYC).", "searches for saddles and their ends with a learned potential, and not DFT (79 atoms): 22 s on one shared H100.", "rev-vdW-DF2 force constants of an adsorbate by finite differences in our DFT code, 2 runs (79 atoms): 295 to 1,174 s each on 16 vCPUs (AMD EPYC, Intel Xeon)."]}